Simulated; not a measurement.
{"formula": "CuAl0.875Ga0.125Se2", "space_group": "I-42d", "property": "random alloy", "of": {"alloy": "CuAl1-xGaxSe2", "x": 0.125}, "method": {"name": "r²SCAN on a special quasirandom cell of 96 atoms, at 0 K and without the entropy of mixing; the gap is HSE06's without spin–orbit coupling, self-consistent on one k-point, plus what a dense mesh adds in the end members, and with degenerate band edges averaged", "program": "The DFT code, and icet 4.0 for the arrangement", "known_error": "In our tests on 14 alloys of tetrahedral semiconductors, the gap (with spin–orbit coupling, where that was calculated) was on average 0.2 eV narrower than the measured one (mostly at low temperature); and six alloys' interaction parameters lay on average 0.03 eV from those fitted to phase diagrams, usually above."}, "notes": ["The gap with spin–orbit coupling is HSE06's, less the 0.02 eV that the coupling takes from the end members' gaps in r²SCAN, in proportion.", "In our tests two codes' mixing energies differed by up to 1.3 meV per atom, which here would be 0.05 eV in the interaction parameter.", "The cell holds only 3 Ga atoms, so it is a rough stand-in for a random alloy, above all for the bowing.", "The distances are means over each shared site's 4 nearest atoms.", "The formation energy is relative to fcc Cu, fcc Al, α-Ga and trigonal Se."], "structure": {"cell": {"a": 5.597, "c": 11.052}, "sites": [["Cu", "4a", 0, 0, 0], [{"Al": 0.875, "Ga": 0.125}, "4b", 0, 0, 0.5], ["Se", "8d", 0.2518, 0.25, 0.125]], "relaxed_in": "r²SCAN", "starting_structure": "one between the relaxed CuAlSe2 and CuGaSe2, both begun in the structure of CuAlSe2, which is a measured one from the Crystallography Open Database"}, "values": {"band_gap_eV": 2.11, "band_gap_with_spin_orbit_eV": 2.09, "gap_type": "direct", "valence_top_at": "Γ", "conduction_bottom_at": "Γ", "bowing_at_this_x_eV": 0.53, "end_members_gaps_in_this_structure_eV": {"CuAlSe2": 2.28, "CuGaSe2": 1.35}, "mixing_energy_meV_per_atom": 0.3, "interaction_parameter_eV_per_shared_site": 0.011, "formation_energy_eV_per_atom": -0.731, "density_g_per_cm3": 4.87, "volume_Å3_per_atom": 21.64, "volume_above_vegards_law_percent": 0.0, "mean_nearest_neighbour_distances_Å": {"Al–Se": 2.4, "Ga–Se": 2.43}}, "ground_state": {"method": "r²SCAN", "program": "dft", "energy_above_hull_meV_per_atom": 0}, "notes_on_the_results": {"notes": ["The structure is the supercell's average, in CuAlSe2's symmetry, and the atoms lie up to 0.03 Å from its sites. A learned potential took the relaxation's first steps, and DFT finished it."]}, "run_times": {"this_property": ["r²SCAN single point, 2 runs (8 atoms): 6 s (245 k-points) and 9 s (75 k-points, spin-polarised) on 4 vCPUs.", "r²SCAN relaxation (8 atoms, 75 k-points, 4 steps): 11 s on 4 vCPUs (Intel Xeon Platinum 8488C).", "r²SCAN single point with band energies, 2 runs (8 atoms, 75 k-points): 7 s (bands at 38 k-points) and 8 s (bands at 11 k-points) on 4 vCPUs.", "The learned potential PET-MAD, first guess at the structure, which DFT may not use (8 atoms): 14 s on 4 vCPUs (AMD EPYC).", "r²SCAN single point, 5 runs (8 atoms): from 12 s (75 k-points, spin-polarised) to 15 s (96 k-points) on 4 vCPUs (AMD EPYC), summing to 70 s.", "r²SCAN relaxation (8 atoms, 5×5×5 k-mesh, 5 steps): 17 s on 4 vCPUs (AMD EPYC).", "r²SCAN relaxation (96 atoms, 2×2×2 k-mesh, 4 steps): 1.7 min on 16 vCPUs (AMD EPYC).", "r²SCAN single point with band energies, 4 runs (8 atoms): from 9 s (147 k-points, bands at 3 k-points) to 25 s (147 k-points, bands at 90 k-points) on 4 vCPUs (AMD EPYC), summing to 52 s.", "r²SCAN single point with band energies (96 atoms, 1 k-point, bands at 1 k-point): 28 s on 16 vCPUs (AMD EPYC).", "The learned potential PET-MAD, relaxations of the shaken end members, with the choice of their supercell (96 atoms): 55 s on 4 vCPUs (AMD EPYC).", "HSE06 single point with band energies, 4 runs (8 atoms, bands at 2 k-points): from 17 s (12 k-points) to 24 s (5×5×5 k-mesh) on 16 vCPUs (AMD EPYC), summing to 87 s.", "icet and the learned potential PET-MAD, search for a special quasirandom structure, and its relaxation to start DFT from (96 atoms): 41 s on 4 vCPUs (AMD EPYC).", "r²SCAN+SOC single point with band energies, 2 runs (8 atoms, 12 k-points, bands at 2 k-points): 22 to 24 s each on 4 vCPUs (AMD EPYC).", "HSE06 single point with unfolded bands (96 atoms, 1 k-point, bands at 1 k-point): 18 min on 32 vCPUs (AMD EPYC).", "Together these used 11 vCPU-hours.", "Its runs, timed or not, include those on its pure end members."]}}